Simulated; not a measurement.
{"formula": "FeSe", "space_group": "P4/nmm", "property": "sound speeds, the Debye temperature, and rough estimates of the thermal conductivity", "method": {"name": "Christoffel's equation for sound, starting from the crystal as relaxed in revPBE+D3", "program": "dft", "run_in": "revPBE+D3", "by_quantity": ["Debye temperature, longitudinal speed of sound, transverse speed of sound: revPBE+D3, from the elastic constants"], "in_general": "The elastic constants, from strained cells in the ground state's own method, give the speeds and the Debye temperature. Cahill's model gives the conductivity of a glass, and Slack's formula a rough one for the crystal, with no scattering calculated and the anharmonicity guessed from Poisson's ratio. In our test on 51 measured crystals, with r²SCAN's elastic constants, Slack's was typically off by a factor of 2.6, either way. The ground state's own program gives the stresses. Our own scripts fit the elastic constants to them, and apply the published formulas.", "caveats": ["The ground state's runs didn't search the filling of the open d or f shell, so a state of lower energy, perhaps with a gap, may have been missed."]}, "values": {"longitudinal_sound_speed_of_a_polycrystal_in_km/s": 3.7, "shear_sound_speed_of_a_polycrystal_in_km/s": 2.26, "Debye_mean_of_the_sound_speeds_in_km/s": 2.42, "highest_sound_speed_in_any_direction_in_km/s": 4.66, "lowest_sound_speed_in_any_direction_in_km/s": 1.97, "acoustic_impedance_of_a_polycrystal_in_MRayl": 23.4, "Debye_temperature_from_the_elastic_constants_in_K": 276, "least_lattice_thermal_conductivity_at_300_K_by_Cahill's_model_in_W/(m_K)": 0.64, "lattice_thermal_conductivity_at_300_K_by_Slack's_formula_in_W/(m_K)": null}, "structure": {"origin_choice": 2, "cell": {"a": 3.647, "c": 5.335}, "sites": [["Fe", "2a", 0.75, 0.25, 0], ["Se", "2c", 0.25, 0.25, 0.2776]], "relaxed_in": "revPBE+D3", "starting_structure": "a measured one from the Crystallography Open Database"}, "notes_on_the_results": {"notes": ["Sound, from the elastic constants by the DFT code's revPBE+D3: in a polycrystal 3.70 km/s lengthwise and 2.26 in shear, from a bulk modulus of 43.5 GPa, a shear modulus of 32.2 GPa and a density of 6.31 g/cm³. Its acoustic impedance is 23.4 MRayl.", "The three waves' speeds in km/s are 4.02, 3.25 and 2.00 along a; 2.87, 2.00 and 2.00 along c. Over all directions they range from 1.97 to 4.66.", "Debye temperature: 276 K, from a mean speed of 2.42 km/s, which is over the single crystal's directions and weights the slowest waves most.", "Cahill's model gives 0.64 W/(m K) at 300 K for the conductivity that its lattice would have as a glass, which is roughly the least that it could have.", "In revPBE+D3 it is a metal, whose electrons carry and scatter heat, so Slack's estimate is left out."]}, "run_times": {"this_calculation": ["revPBE+D3 relaxation in a fixed cell for the elastic constants, 7 runs (16 atoms, 726 k-points, spin-polarised): from 1.7 min (3 steps) to 7.7 min (5 steps) on 16 vCPUs (AMD EPYC), summing to 37 min."]}}